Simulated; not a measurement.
{"formula": "Ag3VS4", "space_group": "P-43m", "property": "Bader charges", "method": {"name": "r²SCAN+rVV10, with Bader's analysis of the density", "program": "our DFT code", "known_error": "In our tests on over 100 crystals, our DFT code's and VASP's mean charges of an element differed by 0.01 e in the median, and by about 0.3 e at most, in perchlorates, where our DFT code's match a calculation with all the electrons."}, "notes": ["A Bader charge is not an oxidation state: in a salt it's usually smaller, and in an alloy it also counts how the atoms share the space.", "Our own script averages the atoms' charges, and gives any maximum of the density on a bond between two like atoms of a non-metal or metalloid to those atoms.", "The remaining notes are on the crystal's structure and ground state.", "r²SCAN+rVV10 puts Cu's and Ag's filled d levels too high, so such a compound's gap is typically 0.6 to 1.1 eV too narrow, and can close."], "structure": {"cell": {"a": 5.922}, "sites": [["Ag", "3c", 0, 0.5, 0.5], ["V", "1b", 0.5, 0.5, 0.5], ["S", "4e", 0.2817, 0.2817, 0.2817]], "relaxed_in": "r²SCAN+rVV10", "starting_structure": "a calculated one, made by putting other elements into a structure from the Materials Project or the Crystallography Open Database and relaxing it with the learned potential PET-OMat"}, "values": {"mean_charges_e": {"Ag": 0.44, "V": 1.55, "S": -0.71}, "mean_basin_volumes_Å3": {"Ag": 22.5, "V": 9.7, "S": 29.8}}, "ground_state": {"method": "r²SCAN+rVV10", "program": "our DFT code", "energy_above_hull_meV_per_atom": 58, "magnetic_order": "none"}, "notes_on_the_results": {"notes": ["The basins leave out 5% of the cell, where the density is under 0.001 electrons per bohr³.", "The remaining notes are on the crystal's structure and ground state.", "The crystal lies 58 meV per atom above another structure of this formula, one from our own calculations in space group Pmn2_1."]}, "run_times": {"this_property": ["Our DFT code, r²SCAN+rVV10 single point with Bader charges (8 atoms, 256 k-points): 18 s on 4 vCPUs (AMD EPYC)."]}}